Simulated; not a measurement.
{"formula": "In3CrF6", "space_group": "P4/mnc", "property": "altermagnetism and spin splitting", "method": {"name": "r²SCAN+U (U = 1 eV on Cr)", "program": "dft", "known_error": "Its classing of a given order agreed with a second analysis for all 137 antiferromagnets in our tests, and r²SCAN overstated the largest splitting by 40% in the one metal that we set against photoemission (Yang et al., arXiv:2405.12575)."}, "notes": ["These values belong to the calculated collinear order, which may well not be the real one, and another order would have others.", "The remaining notes are on the crystal's structure and ground state.", "In our tests on five chlorides and bromides, the gap in r²SCAN with a U was up to 1.5 eV too narrow. We have tested no fluoride, whose gap may be several eV too narrow.", "r²SCAN+U can choose the wrong magnetic order, or give one to a crystal that really has none."], "caution": "Some of these results are doubtful; see the notes after them.", "structure": {"cell": {"a": 6.192, "c": 9.081}, "sites": [["In", "2a", 0, 0, 0], ["In", "4d", 0, 0.5, 0.25], ["Cr", "2b", 0, 0, 0.5], ["F", "4e", 0, 0, 0.2884], ["F", "8h", 0.2196, 0.3673, 0]], "relaxed_in": "r²SCAN+U (U = 1 eV on Cr)", "starting_structure": "a calculated one from the Alexandria database"}, "values": {"is_altermagnet": true, "largest_spin_moment_within_a_sphere_μB": 2.42, "wave_type": "g", "mean_splitting_in_the_top_1_eV_of_filled_states_eV": 0.012, "mean_splitting_in_the_bottom_1_eV_of_empty_states_eV": 0.017, "largest_splitting_in_those_filled_states_eV": 0.103, "is_clearly_below_other_sorts_of_order": false, "best_other_order_less_best_altermagnet_meV_per_magnetic_atom": -0.4}, "ground_state": {"method": "r²SCAN+U", "program": "dft", "energy_above_hull_meV_per_atom": 78, "magnetic_order": "antiferromagnetic", "kind_of_order_is_decided_in_this_method": false}, "notes_on_the_results": {"notes": ["In the calculated order, spins are parallel out to 6.19 Å, and opposed in all of the Cr–Cr pairs at 6.31 Å and in none at 8.76 Å. The real crystal's pattern can be another.", "It is an altermagnet, of g-wave type. No translation or inversion takes one spin's atoms to the other's, but a twofold rotation does. So the two spins' bands are split, with a sign that changes across four surfaces through Γ. Of the orders that were searched, the best that isn't an altermagnet lies within 0.5 meV per Cr of it, which is too close to rank. That compares the best order of each sort on the structure and k-points of the search's rougher runs, and so leaves out what each gains by relaxing. An order that alternates from cell to cell is no altermagnet. For each of the 5 distinct ways to double the cell, the one that is most like this order was also run, with no atom moved from this order's own relaxed structure. The lowest of those, which alternates across the (111) planes, lies within 0.5 meV per Cr of it, which is too close to rank. The energy that is given for the best other order counts the lowest of the doubled cells too.", "The splittings leave out spin–orbit coupling, and are between each band and the same band of the other spin at its k-point. A mean splitting is over a mesh of 251 k-points that is skewed to keep off the planes where symmetry allows no splitting. The largest splitting found in the top 1 eV of the filled states is 0.10 eV, between −0.77 and −0.67 eV from the valence top, at a point near k = (0.4, 0.2, 0). Bands are paired in order of energy, which understates a splitting where they cross. Here k is in the reciprocal axes of the conventional cell.", "The remaining notes are on the crystal's structure and ground state.", "Another structure of this formula, one from Alexandria in space group R-3, lies 57 meV per atom below the crystal.", "The magnetic order is undecided, since the lowest states are too close to rank with confidence."]}, "run_times": {"this_property": ["r²SCAN+U single point with band energies (20 atoms, 108 k-points, bands at 125 k-points, spin-polarised): 35 s on 16 vCPUs (AMD EPYC).", "r²SCAN+U single point, 6 runs (spin-polarised): from 7 s (20 atoms, 64 k-points) to 23 s (40 atoms, 32 k-points) on 16 vCPUs (AMD EPYC), summing to 1.8 min.", "Together these used 38 vCPU-minutes."]}}